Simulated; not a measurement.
{"property": "capture of carriers at a defect's level", "host": "rutile TiO₂", "formula": "TiO2", "space_group": "P4_2/mnm", "defect": "Fe on a site of Ti", "symbol": "Fe_Ti", "level": "(+1/0)", "series": ["Capture at the levels of Fe_Ti in rutile TiO₂", "Capture at the (+1/0) level of Fe_Ti in rutile TiO₂, alone and with a neighbouring defect", "Capture at the (+1/0) level of defects on a site of Ti in rutile TiO₂", "Capture at the (+1/0) level of Fe on a cation's site, in several hosts"], "method": "Every value is calculated by DFT, and not measured, in our plane-wave PAW DFT code. Each is under its method's name: the screened hybrid HSE06; DD-r²SCAN, which is r²SCAN with a share of 1/ε∞ = 0.143 of unscreened exact exchange; the middle-range hybrid HISS; or plain r²SCAN, whose gap is too narrow. The cell has 144 sites, on r²SCAN's lattice, with one mean-value k-point and smooth cutoffs centred on 510 eV (HSE06 and HISS) and 540 eV (DD-r²SCAN and r²SCAN). Each charge's start came from a search of many sites, shapes and spins in r²SCAN and HSE06. HSE06 relaxed those starts. To find two states that a downhill path joins, one charge's structure is then given the other charge and relaxed. Each method relaxed both states at those spins, and followed each along the line through the minima, with closed shells kept unpolarised. Lower electronic states were searched for at both minima's structures, and not at the other points. The points take a looser SCF tolerance than the default, which moved a test's energy by under 0.2 meV. Where the carrier leaves its orbital on the defect, the difference of the two curves is extended as a straight line. Levels have Kumagai and Oba's correction (Phys. Rev. B 89, 195205), and count from that method's own band edges. The ions beyond the cell are added, as a second vibration that a point charge displaces, to the relaxation energies, Huang–Rhys factors, light, barriers and cross-sections. Cross-sections follow Alkauskas, Yan and Van de Walle (Phys. Rev. B 90, 075202), on each method's anharmonic curves. All take HSE06's electron–phonon coupling with the bands within 26 meV of the edge, uncorrected for the cell's charge, and a point charge's Sommerfeld factor at HSE06's harmonic mean mass. That analysis is by our own code. There is no spin–orbit coupling, dispersion term, vibrational entropy or narrowing of the gap by vibrations.", "lab_check": {"result": "This kind missed most of the marks that were set before it was compared with measurements. Only its levels passed. The figures are HSE06's, mostly for Si, Ge and GaN, and no gate oxide or silicon nitride was checked.", "levels": "Passed in HSE06 and DD-r²SCAN, and missed in the other two. 55 of 57 were found, and missed by 0.13 eV on average (10% of the gap), and by up to 0.67. DD-r²SCAN's missed by 0.13, HISS's by 0.18 and r²SCAN's by 0.28. Differences within a host missed by 0.14 eV, which is 90% of their mean size, though those over 0.2 eV had the right sign in 93% of pairs. The only three in oxides (Ga₂O₃ and ZnO) were all about 0.4 eV too shallow (34 to 71% of their depth). HSE06's gaps of GaN and AlN are 8% too narrow, and the other hybrids' 5 to 16% too wide. Oxides' gaps may be further off.", "relaxation_energies": "Missed. 20 were too large by 0.17 eV on average (53% of the measured mean), as an offset and not a factor, and the other hybrids' were larger still. In GaN about 0.07 eV of that comes from how the measured ones are defined. Changes within a host were good to 28%, and those over 0.1 eV had the right sign in 96% of pairs. Ten phonon energies were 37% too low, largely as they leave out the ions beyond the cell.", "light": "Missed. All 16 energies were too low, by 0.45 eV on average (17%; DD-r²SCAN's missed by 12% and HISS's by 11%) and by up to 1.3 in ZnO, though changes over 0.2 eV within a host all had the right sign. Ten widths in GaN were within 11% on average, but their order was unreliable.", "cross_sections": "Missed badly. 30 of 44 got a value. The 16 that release under three times their relaxation energy were off by a median factor of 10, and by up to 10⁵. The other 14 were off by a median factor of about 6,000, and by up to 10¹⁰ or more, nearly all too low, as were all 7 at attractive centres.", "barriers": "Missed. The cross-sections' own had a value for only 11, which missed by 0.02 eV on average, or as much as their size. Of the 16 classical barriers on the curves, 8 were under 0.1 eV, and the rest were 0.12 to 2.3 eV. So a high barrier or a small cross-section here doesn't show that the real capture is slow."}, "known_error": "A random sample, of 69 levels of 25 defects, was repeated in HSE06 in a cell about twice as large, at one k-point. In gaps over 2 eV the levels moved by 0.3% of the gap on average, the relaxation energies by 1.5% of their mean and the barriers by 5% of theirs. In narrower gaps those were 1.3%, 7% and 27%, the last mostly in a few cases. Cross-sections typically moved under twofold, but at worst by over 10⁵ (in Ge). By the later, fuller set of those repeats, about one in nine distances between the minima, and one in seven Huang–Rhys factors, moved by 10% or more. Searching 26 crossings in all coordinates changed their barriers by about 20% of their mean, and lowered 5 by over 0.1 eV. In a small cell, VASP's HSE06 repeated 172 sums of the two relaxation energies to 0.3% of their mean in the wider gaps, and to 0.5% in the narrower. In one more it ended in another electronic state, and was 55% higher. A barrier that rests on an extended curve is rough. Searching 47 defects again, with three times the random moves, found a state that was over 0.1 eV lower at 5 of their 154 stable charges (3%), all in oxides.", "definitions": "Q is the mass-weighted distance along the straight line from the higher charge's minimum (x = 0) to the lower's (x = 1). A charge's relaxation energy is its energy at the other's structure above its own minimum. Its phonon energy is from the cell's curvature along Q about that minimum, and its Huang–Rhys factor counts the phonons in its relaxation. A barrier on the curves is the least classical energy at which the two states meet, with the carrier at its band's edge. Tunnelling or a crossing off the line can make a real activation energy far lower, and a repulsive centre's field adds to it. Marcus's is (released − λ)²/4λ, for the mean relaxation energy λ, where the two are within twofold. A capture is inverted if it releases more than the final charge's relaxation energy. Light's energies are vertical ones, between the level and that band's edge. They're given where they lie in the gap and both charges keep the carrier on the defect, and don't show that it glows. A width is at half height, for a Gaussian. It takes one vibration along the line for all those in the cell, and so is narrower than they would give wherever soft and stiff ones both take part. A cross-section is for direct capture by many phonons alone, into one final structure, and is the coefficient over √(3kT/m), with the density-of-states mass. It leaves out capture through excited or hydrogen-like states, other vibrations, Auger capture and light, so a real one can be far larger. The carrier is taken to be in its band, though many oxides trap holes by themselves. A host's atom between the sites, with an empty site beside it, has sometimes just swung aside by about 1 Å, with its bonds whole. A small v is a vacancy.", "notes_with_values_in_HSE06_unless_they_name_another_method": ["This host has a very soft polar vibration, so its values depend more than most on the cell and the lattice.", "In this host HSE06 traps a hole with no defect, about 0.23 eV from its band's edge, and an electron about 0.21 eV from its own. So a defect binds one only by as much as its level is deeper than that.", "Some of these results are doubtful; see the notes after them."], "band_gap_eV": {"HSE06": 3.42, "DD-r²SCAN": 3.47, "HISS": 4.16, "r²SCAN": 2.22}, "level_above_valence_band_eV": {"HSE06": 0.37, "DD-r²SCAN": 0.5, "HISS": 0.46, "r²SCAN": 0.37}, "distance_between_the_minima_u½Å": {"HSE06": 3.04, "DD-r²SCAN": 3.31, "HISS": 2.41, "r²SCAN": 2.21}, "longest_move_of_an_atom_Å": {"HSE06": 0.2, "DD-r²SCAN": 0.18, "HISS": 0.21, "r²SCAN": 0.16}, "part_of_each_relaxation_energy_from_ions_beyond_the_cell_eV": 0.26, "states": [{"charge": 1, "net_spin_μB": 3, "structure_in_HSE06": "One Fe lies on a 6-fold site of Ti, with 6 O at 1.76 to 2.05 Å.", "relaxation_is_a_rough_one_from_an_extended_curve_in": "HSE06, DD-r²SCAN, HISS and r²SCAN", "relaxation_energy_eV": {"HSE06": 1.02, "DD-r²SCAN": 0.98, "HISS": 1.1, "r²SCAN": 0.84}, "phonon_energy_meV": {"HSE06": 29, "DD-r²SCAN": 25, "HISS": 36, "r²SCAN": 33}, "Huang_Rhys_factor": {"HSE06": 29.0, "DD-r²SCAN": 31.0, "HISS": 26.0, "r²SCAN": 21.0}}, {"charge": 0, "net_spin_μB": 4, "structure_in_HSE06": "One Fe lies on a 6-fold site of Ti, with 6 O at 1.86 to 2.06 Å.", "relaxation_energy_eV": {"HSE06": 1.28, "DD-r²SCAN": 1.2, "HISS": 1.36, "r²SCAN": 0.96}, "phonon_energy_meV": {"HSE06": 33, "DD-r²SCAN": 29, "HISS": 43, "r²SCAN": 37}, "Huang_Rhys_factor": {"HSE06": 34.0, "DD-r²SCAN": 35.0, "HISS": 29.0, "r²SCAN": 22.0}}], "electron_capture": {"reaction": "Fe_Ti(+1) + e⁻ → Fe_Ti(0)", "centre": "attractive", "energy_released_eV": {"HSE06": 3.05, "DD-r²SCAN": 2.98, "HISS": 3.7, "r²SCAN": 1.84}, "barrier_rests_on_an_extended_curve_in": "HSE06, DD-r²SCAN and HISS", "Marcus's_barrier_eV": {"HSE06": 0.78, "DD-r²SCAN": 0.82, "HISS": 1.24, "r²SCAN": 0.24}, "emitted_light_eV": {"HSE06": 1.77, "DD-r²SCAN": 1.77, "HISS": 2.33, "r²SCAN": 0.88}, "its_width_at_0_K_eV": {"HSE06": 0.56, "DD-r²SCAN": 0.53, "HISS": 0.64, "r²SCAN": 0.52}, "doubts_on_the_cross_section": "An attractive centre often captures much faster through its hydrogen-like states.", "direct_multiphonon_cross_section_at_300_K_cm²": {"HSE06": 3.5e-22, "DD-r²SCAN": 7.7e-23, "HISS": "under 1e-24", "r²SCAN": 1.6e-18}, "in_HSE06": {"coupling_eV_per_u½Å": 0.015, "coupling_taken_at": "Fe_Ti(+1)", "Sommerfeld_factor_at_300_K": 1.1, "coefficient_at_300_K_cm³_per_s": 4.3e-15, "cross_section_cm²": {"150 K": 3.2e-23, "450 K": 3.1e-21}, "its_activation_energy_near_300_K_eV": 0.13}}, "hole_capture": {"reaction": "Fe_Ti(0) + h⁺ → Fe_Ti(+1)", "centre": "neutral", "energy_released_eV": {"HSE06": 0.37, "DD-r²SCAN": 0.5, "HISS": 0.46, "r²SCAN": 0.37}, "barrier_rests_on_an_extended_curve_in": "DD-r²SCAN", "barrier_on_the_curves_eV": {"DD-r²SCAN": 0.07, "r²SCAN": 0.07}, "Marcus's_barrier_eV": {"HSE06": 0.13, "DD-r²SCAN": 0.08, "HISS": 0.12, "r²SCAN": 0.08}, "absorbed_light_that_frees_the_carrier_eV": {"HSE06": 1.65, "DD-r²SCAN": 1.7, "HISS": 1.82, "r²SCAN": 1.33}, "doubts_on_the_cross_section": "The coupling along the line is very weak, as it is where symmetry forbids it, so other vibrations, or a band just past the edge, may carry the capture.", "direct_multiphonon_cross_section_at_300_K_cm²": {"HSE06": 8.4e-19, "DD-r²SCAN": 7.4e-18, "HISS": 9.5e-19, "r²SCAN": 3e-18}, "its_range_among_the_hybrids_in_decades": 0.9, "in_HSE06": {"coupling_eV_per_u½Å": 0.0016, "coupling_taken_at": "Fe_Ti(+1)", "Sommerfeld_factor_at_300_K": 1.0, "coefficient_at_300_K_cm³_per_s": 6e-12, "cross_section_cm²": {"150 K": 1.9e-19, "450 K": 1.7e-18}, "its_activation_energy_near_300_K_eV": 0.05}}, "agreement_between_methods": {"the_level_lies": {"in the gap's lower half": "HSE06, DD-r²SCAN, HISS and r²SCAN"}, "the_lower_barrier_on_the_curves_is": {"the hole's": "HSE06, DD-r²SCAN, HISS and r²SCAN"}, "the_electron's_capture_is": {"inverted": "HSE06, DD-r²SCAN, HISS and r²SCAN"}, "the_hole's_capture_is": {"not inverted": "HSE06, DD-r²SCAN, HISS and r²SCAN"}, "range_of_λ_among_the_hybrids_as_percent_of_its_mean": 12}, "atoms_in_HSE06": {"orbital_that_takes_the_carrier": "By Löwdin's projections at x = 0.5 and one k-point, which can make like atoms differ, it has 28% on Fe1 (mostly d), 25% on O1 (mostly p) and 9% on O6 (mostly p), and 2% on the half of the atoms that is furthest from the defect.", "bonds_and_near_distances_that_change_most_Å_from_+1_to_0": ["O1–Fe1 1.761 → 2.063", "Ti2–O1 2.121 → 1.888", "O1–Ti1 2.110 → 1.879", "O7–Ti3 2.206 → 1.978", "Ti1–O8 1.843 → 1.980", "Ti2–O9 1.837 → 1.969"], "columns": "atom | place at x = 0, in Å from the defect's middle | move to x = 1, in Å | moments at x = 0 and 1, in μB | Bader charges likewise", "nearest_atoms": ["Fe1 | 0.00 0.00 0.00 | -0.07 -0.08 0.03 | 2.73 3.50 | 2.06 2.05", "O2 | -0.92 0.79 -1.36 | -0.02 0.00 -0.02 | 0.05 0.05 | -1.08 -1.14", "O3 | 0.79 -0.92 -1.36 | 0.00 -0.02 -0.02 | 0.05 0.05 | -1.07 -1.13", "O4 | -0.93 0.80 1.42 | -0.01 -0.01 0.01 | 0.03 0.05 | -1.12 -1.14", "O5 | 0.80 -0.94 1.42 | 0.00 -0.01 0.01 | 0.03 0.05 | -1.12 -1.14", "Ti1 | 2.27 2.29 -1.49 | -0.07 -0.04 0.07 | 0.01 0.01 | 2.45 2.45", "Ti2 | 2.29 2.28 1.55 | -0.04 -0.05 -0.07 | 0.00 0.01 | 2.44 2.45", "O7 | 3.06 3.06 0.03 | 0.07 0.07 0.00 | -0.01 0.00 | -1.21 -1.23", "O8 | 3.11 3.11 -2.92 | 0.02 0.01 -0.03 | 0.00 0.00 | -1.21 -1.23", "O9 | 3.11 3.10 2.98 | 0.02 0.02 0.02 | 0.00 0.00 | -1.20 -1.23", "Ti3 | 4.63 4.61 0.03 | -0.08 -0.10 0.00 | 0.00 0.01 | 2.45 2.46"]}, "curves_in_HSE06": {"columns": "x | Q in u½Å | the cell's energy in eV above its own minimum, of Fe_Ti(+1) | of Fe_Ti(0). Brackets mark a point that the curve leaves out, as one charge's electrons are changing their state there or before it, and a dash one that wasn't obtained.", "points": ["-1.16 | -3.53 | 2.665 | –", "-0.93 | -2.84 | 1.462 | –", "-0.69 | -2.10 | 0.667 | (2.742)", "-0.42 | -1.28 | 0.203 | 2.140", "0.00 | 0.00 | 0.000 | 1.021", "0.25 | 0.76 | 0.051 | 0.581", "0.50 | 1.52 | 0.194 | 0.267", "0.75 | 2.28 | 0.425 | 0.070", "1.00 | 3.04 | (0.373) | 0.000", "1.36 | 4.13 | (0.533) | 0.171", "1.66 | 5.04 | (0.986) | 0.638", "1.94 | 5.89 | (1.774) | 1.440", "2.21 | 6.71 | (2.961) | 2.643"]}, "host_crystal": {"primitive_cell_Å": ["0.0000 0.0000 2.9532", "4.5962 0.0000 0.0000", "0.0000 4.5962 0.0000"], "supercell_matrix": [[3, 0, 2], [-3, 2, 0], [-3, 0, 2]], "nearest_image_Å": 12.8, "means_over_directions_in_r²SCAN": {"optical_permittivity": 7.0, "static_permittivity": 562.0, "mean_longitudinal_optical_phonon_meV": 95}, "masses_of_one_band_and_valley_in_HSE06": {"electron": {"density_of_states": 0.89, "harmonic_mean": 0.84}, "hole": {"density_of_states": 2.6, "harmonic_mean": 2.6}}}, "notes_on_the_results": {"notes_with_values_in_HSE06_unless_they_name_another_method": ["Fe_Ti(+1) is never the lowest charge (a negative U), by at least 0.01 eV: +2 and 0 are equal at 0.38 eV from the valence band's edge.", "In the search for starts Fe_Ti(+1) had another spin within 0.1 eV, so its spin is undecided.", "At the other charge's structure Fe_Ti(0) has a lower electronic state than the one whose values are given: by 0.06 eV in HSE06 (net spin 2 μB).", "When the lowest Fe_Ti(0) was given a hole, a carrier stayed spread over the cell as it relaxed.", "With no defect, this host traps two holes in HSE06 as an O–O bond, and this level is little deeper than that, if at all. "]}, "run_times": ["HSE06 relaxation and search for lower electronic states in our DFT code, 4 runs (144 atoms): 40 to 51 s each on one H100.", "HSE06 in our DFT code: both charges' relaxations, the points of both curves, and the searches for lower electronic states (144 atoms): 281 s on one H100.", "HSE06 relaxation of the perfect supercell, and band edges in the primitive cell, in our DFT code (144 atoms): 18 s on one H200.", "HSE06 electron–phonon couplings with the band edges in our DFT code (144 atoms): 82 s on one H100.", "DD-r²SCAN in our DFT code: both charges' relaxations, the points of both curves, and the searches for lower electronic states (144 atoms): 290 s on one H100.", "DD-r²SCAN relaxation of the perfect supercell, and band edges in the primitive cell, in our DFT code (144 atoms): 30 s on one H200.", "HISS in our DFT code: both charges' relaxations, the points of both curves, and the searches for lower electronic states (144 atoms): 310 s on one H100.", "HISS relaxation of the perfect supercell, and band edges in the primitive cell, in our DFT code (144 atoms): 29 s on one H100.", "r²SCAN in our DFT code: both charges' relaxations, the points of both curves, and the searches for lower electronic states (144 atoms): 1,579 s on 32 vCPUs (AMD EPYC 9755).", "r²SCAN relaxation of the perfect supercell, and band edges in the primitive cell, in our DFT code (144 atoms): 14 s on 32 vCPUs (AMD EPYC)."]}